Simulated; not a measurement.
{"fragment": "Co(acac)3", "formula": "CoC15H21O6", "covered_by": "Si*, 22 in the cell, or 14.1 a nm²", "abbreviations": {"acac": "acetylacetonate, C5H7O2"}, "face": "CoSi(100)", "about": "Part of a network of reactions for the thermal atomic layer deposition of CoSi on itself. The slab was cut from the crystal at rev-vdW-DF2's lattice (a = 4.419 Å), and is 7.5 Å thick, with its lowest 50% of atoms held and Co and Si outermost. In rev-vdW-DF2 it had the lowest surface energy, by only 1 to 3%, of 29 endings of 6 low-index faces that aren't polar, each in its smallest cell, at chemical potentials midway between those of the film's equilibria with its two neighbouring solids. In rev-vdW-DF2's tests of this slab with Cl, CO and an adatom, a finer k-mesh than the energies' moved an energy of adsorption by up to 0.008 eV (0.5%), a wider cell (where the site was the same) by 0.005 eV (0.3%), and more held layers by 0.01 eV (0.7%), where the percentages are of those energies' mean size. The clean slab has no moment in rev-vdW-DF2, but r²SCAN+rVV10 has a magnetic state that is 20 meV an atom lower, which isn't used.", "method": "Plane-wave PAW DFT in our DFT code. rev-vdW-DF2 made the structures and vibrations, from starts that learned potentials proposed, and r²SCAN+rVV10, optB88-vdW and RPBE are single points on those structures. optB88-vdW is close kin to rev-vdW-DF2, so their agreement shows little. RPBE has no dispersion, so it binds large fragments too weakly, to the slab and to each other. A star marks what is adsorbed. Energies are electronic, with no zero-point energy unless they say so. PET-MAD ran with D3 dispersion. The slab is Co64Si64, with its lowest 64 atoms held, in a cell of 1.56 nm² by 32.5 Å, with a dipole correction. Its k-mesh is 2×2 shifted for structures and 2×2 shifted for energies, which are extrapolated from a Gaussian smearing of 0.2 eV. Each energy had a search for lower electronic states. rev-vdW-DF2's also tested for a magnet, and the other methods have spin only where it found one. In a bond or a structure the slab's atoms are marked (s) and the layer's (l), and z is from the slab's highest atom under the layer alone. Atoms count as bonded within 1.22 times the sum of their covalent radii plus 0.1 Å, and hollows of different stacking aren't told apart. Wavenumbers are with the slab held still, so by the reduced mass the stretch of a bond to one of its atoms is too low, by up to about half where that atom is much the lighter. The layer is held still too, so the stretch of a heavy atom's bond to one of its light atoms can be several times too low. The layer serves as the surface. Its atoms stay near their places in the lowest arrangement found in which all touch the slab, and none of the slab's moves by over about 1.8 Å. Each energy is taken against that layer alone. Whatever the equation names is added to the whole layer. Whether such a layer would form, or last at a process's temperature, isn't tested here.", "the_layer_alone_in_rev-vdW-DF2": {"copies_by_their_bonds": {"Si to 1 Co and 1 Si": 10, "Si to 2 Co and 2 Si": 4, "Si to 2 Co and 3 Si": 2, "Si to 1 Co": 2, "Si to 2 Co and 1 Si": 2, "Si to 1 Si": 2}, "contacts_of_bonding_length_between_copies": {"Si–Si": 30}}, "known_errors": ["Against 9 binding energies of H, O and small molecules on Ru, Rh and Ir, derived from measurements, the mean absolute error was 0.33 eV (29% of the mean size) in rev-vdW-DF2, 0.49 (43%) in r²SCAN+rVV10, 0.33 (29%) in optB88-vdW and 0.29 (25%) in RPBE. In rev-vdW-DF2, all of them were too strong. RPBE's error is mostly that of NH₃ and two alkanes, which it binds too weakly or not at all. In rev-vdW-DF2, 7 differences between them of over 0.2 eV (0.61 on average) were 25% off, and 100% had the right sign. So rev-vdW-DF2 missed our pass mark (0.2 eV and 25%, with differences under 50% off and 85% right in sign). Trends between faces are barely tested. No measured case had a halogen, a precursor or a large ligand, or was on Mo or a compound.", "In all 26 whole reactions that were checked against tabulated enthalpies (of metal halides, carbonyls and RuO₄), all four methods put the way from the gaseous precursor to the film too far uphill, by a mean 1.6 to 1.9 eV a molecule (47% to 57% of the mean size). Their spread doesn't show this error, and how it's shared among the steps is unknown.", "That check is of clean faces. Among spectators only two values were checked, water's binding among O on Ru and CO's barrier to burning among O on Rh (with 0.44 of a layer, against the measured 0.5), and the mean absolute error was 0.18 eV (20% of the mean size) in rev-vdW-DF2, 0.33 (37%) in r²SCAN+rVV10, 0.18 (21%) in optB88-vdW and 0.27 (30%) in RPBE. These are too few for a pass.", "A lower arrangement may exist. A fragment that is no step's reactant has seldom had such a start.", "Of 161 random states and tops on covered faces, a search twice as long from another seed found one lower by over 0.1 eV for 29 (18%), by 1.12 eV at most, and only a higher one for 25. It found one for 1 of the 2 that had none.", "In 14 random cases with no spin in the narrower cells, VASP's r²SCAN+rVV10 gave the saddles' heights over their two ends within 0.008 eV of this program's on average (1.0% of their mean size), and 0.04 eV at worst."], "search": "The learned potential PET-MAD relaxed 112 starts, and then 96 changes to the lowest. The starts brought the free molecule down onto the layer, so a lower form may lie behind a barrier. Another learned potential relaxed the lowest again, with more starts. DFT relaxed 4 of the proposed structures.", "reaction": "Co(acac)3(g) → Co(acac)3*", "its_energy_eV": {"covered": {"rev-vdW-DF2": -0.82, "r²SCAN+rVV10": -0.86, "optB88-vdW": -1.18, "RPBE": 1.86, "range": "3.04 eV, 258% of their mean size (0.36 eV without RPBE)", "signs": "differ, but only by RPBE's"}, "clean": {"rev-vdW-DF2": -2.16, "r²SCAN+rVV10": -2.54, "optB88-vdW": -2.31, "RPBE": 0.79}}, "rise_from_the_clean_face_eV": {"rev-vdW-DF2": 1.34, "r²SCAN+rVV10": 1.68, "optB88-vdW": 1.13, "RPBE": 1.07, "range": "0.61 eV, 47% of their mean size (0.55 eV without RPBE)", "signs": "agree"}, "in_rev-vdW-DF2": {"bonded": "O to 1 Si (×2); C to 1 Si", "bonded_on_the_clean_face": "C to 1 Co (×2); O to 1 Si; O to 1 Co", "bonds_to_the_slab_Å": {"O21–Si(l)": [1.88], "C34–Si(l)": [1.97], "O35–Si(l)": [1.79]}, "own_bonds_Å": {"C2–C6": 1.51, "Co1–O7": 1.87, "C6–O7": 1.28, "C6–C8": 1.4, "C8–C10": 1.4, "C10–C11": 1.5, "Co1–O15": 1.9, "C10–O15": 1.29, "C16–C20": 1.5, "Co1–O21": 2.06, "C20–O21": 1.34, "C20–C22": 1.38, "C22–C24": 1.42, "C24–C25": 1.51, "Co1–O29": 1.9, "C24–O29": 1.26, "C30–C34": 1.53, "Co1–O35": 1.98, "C34–O35": 1.5, "C34–C36": 1.49, "C36–C38": 1.36, "C38–C39": 1.51, "Co1–O43": 1.88, "C38–O43": 1.31}, "bader_charge_e": -1.65, "bader_charges_e": {"Co1": 1.38, "C2": 0.02, "C6": 0.74, "O7": -1.04, "C8": -0.05, "C10": 0.73, "C11": 0.0, "O15": -1.09, "C16": 0.0, "C20": 0.59, "O21": -1.25, "C22": -0.01, "C24": 0.82, "C25": 0.01, "O29": -1.04, "C30": 0.02, "C34": -0.17, "O35": -1.21, "C36": -0.1, "C38": 0.63, "C39": 0.03, "O43": -1.07}, "work_function_eV": {"the_layer_alone": 4.49, "with_it": 3.59}, "moment_of_the_cell_μB": 0.14, "structure_Å": "Co1 0.00 0.00 5.16; C2 -4.03 -0.83 5.68; H3 -4.18 -1.55 4.85; H4 -3.91 -1.41 6.60; H5 -4.92 -0.19 5.74; C6 -2.79 -0.03 5.40; O7 -1.69 -0.64 5.66; C8 -2.89 1.29 4.93; H9 -3.88 1.75 4.90; C10 -1.79 2.08 4.57; C11 -1.96 3.57 4.46; H12 -1.38 3.98 3.62; H13 -3.02 3.86 4.37; H14 -1.55 4.02 5.38; O15 -0.60 1.63 4.38; C16 4.23 0.91 5.11; H17 4.43 1.59 4.26; H18 4.54 -0.10 4.78; H19 4.85 1.22 5.96; C20 2.78 0.92 5.48; O21 1.92 0.46 4.56; C22 2.39 1.40 6.70; H23 3.20 1.77 7.34; C24 1.08 1.49 7.26; C25 0.94 2.19 8.59; H26 1.54 1.69 9.35; H27 1.30 3.23 8.51; H28 -0.11 2.19 8.90; O29 0.03 1.02 6.76; C30 -1.21 -3.21 4.23; H31 -1.13 -4.31 4.17; H32 -2.10 -2.91 3.65; H33 -1.35 -2.92 5.28; C34 0.06 -2.58 3.67; O35 -0.16 -1.11 3.53; C36 1.25 -2.91 4.51; H37 1.85 -3.77 4.23; C38 1.50 -2.32 5.72; C39 2.62 -2.80 6.60; H40 3.35 -1.99 6.76; H41 3.14 -3.67 6.17; H42 2.23 -3.07 7.59; O43 0.82 -1.32 6.22; Si(l) 2.37 0.31 2.74; Si(l) 0.41 -3.15 1.82; Si(l) 0.28 -0.50 1.90"}, "notes_on_the_results": {"doubts": ["Co(acac)3* moves an atom of the slab or the layer by 0.8 Å, so it doesn't simply lie on the face as that was cut.", "Co(acac)3* has a moment, but r²SCAN+rVV10 would make the whole slab a magnet. So that method ran without spin, and its energy includes rev-vdW-DF2's change with spin, of -0.00 eV."]}, "run_times": ["a search for a fragment's layers with the learned potential PET-MAD (160 atoms): 7,965 s on 16 vCPUs (AMD EPYC).", "anneals by molecular dynamics, and relaxations with a learned potential, and not DFT (150 atoms): 121 s on one shared H100.", "relaxations with a learned potential, and not DFT, 2 runs (150 to 193 atoms): 2 to 30 s each on one shared H100.", "rev-vdW-DF2 relaxation of a slab in our DFT code, 9 runs (150 to 193 atoms): 144 to 4,546 s each on 16 vCPUs (AMD EPYC, Intel Xeon).", "rev-vdW-DF2 single point on a slab in our DFT code, with a search for lower electronic states, 5 runs (150 to 193 atoms): 59 to 3,141 s each on 16 vCPUs (AMD EPYC, Intel Xeon).", "a search for a fragment's poses with the learned potential PET-MAD (193 atoms): 3,275 s on 16 vCPUs (Intel Xeon).", "r²SCAN+rVV10 single point on a slab in our DFT code, with a search for lower electronic states, 2 runs (150 to 193 atoms): 667 to 1,032 s each on 16 vCPUs (Intel Xeon).", "optB88-vdW single point on a slab in our DFT code, with a search for lower electronic states, 2 runs (150 to 193 atoms): 68 to 7,529 s each on 16 vCPUs (AMD EPYC, Intel Xeon).", "RPBE single point on a slab in our DFT code, with a search for lower electronic states, 2 runs (150 to 193 atoms): 73 to 2,015 s each on 16 vCPUs (Intel Xeon).", "rev-vdW-DF2 force constants of an adsorbate by finite differences in our DFT code, 8 runs (193 atoms): 2,064 to 6,106 s each on 16 vCPUs (AMD EPYC, Intel Xeon)."]}